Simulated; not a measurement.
{"formula": "In2TeSe", "space_group": "P-6m2", "property": "relaxed structure and formation energy", "method": {"name": "r²SCAN+rVV10", "program": "dft", "known_error": "On layered crystals in our tests, it missed measured formation enthalpies by 0.08 eV per atom and volumes by 1.9% on average. Its competing phases and elements may have used any of our builds. Put on one zero, their energies agreed within 0.13 meV per atom in nine of ten, but about one magnetic run in fifty ended in another state."}, "notes": ["The values with spin–orbit coupling rest on a further run, with no atom moved. All the others leave it out.", "The hull is built from a list of measured and predicted phases of these elements, in the same method. Most of those were relaxed by a learned potential and then loosely by DFT, which in a few left the potential's cell as it was.", "A label such as In1 counts that element's sites, in the structure's order.", "The formation energy is relative to fcc In, trigonal Te and trigonal Se.", "Our list of phases has no other structure of this formula, so none was compared."], "caution": "Some of these results are doubtful; see the notes after them.", "values": {"formation_energy_eV_per_atom": -0.527, "energy_above_hull_meV_per_atom": 19, "cohesive_energy_eV_per_atom": 3.15, "band_gap_eV": 0.4, "gap_is_direct": true, "least_direct_gap_eV": 0.4, "density_g_per_cm3": 5.58, "volume_Å3_per_atom": 32.46, "magnetic_order": "none", "formation_energy_with_spin_orbit_eV_per_atom": -0.525, "band_gap_with_spin_orbit_eV": 0.31, "least_direct_gap_with_spin_orbit_eV": 0.31, "dimensions_of_bonding": 2, "is_polar": false, "nearest_neighbours_Å": {"In–Se": 2.68, "In–In": 2.77, "In–Te": 2.81}, "neighbours": {"In1": "1 In at 2.77 Å and 3 Te at 2.81 Å [InTe₃, with angles of 96°]", "In2": "3 Se at 2.68 Å and 1 In at 2.79 Å [InSe₃, with angles of 102°]", "Te": "3 In at 2.81 Å", "Se": "3 In at 2.68 Å"}, "lowest_mixture_of_other_formulas": [{"formula": "InSe", "space_group": "R3m", "share_of_atoms": 0.5, "formation_energy_eV_per_atom": -0.654, "structure_is_from": "the Materials Project"}, {"formula": "InTe", "space_group": "R3m", "share_of_atoms": 0.5, "formation_energy_eV_per_atom": -0.439, "structure_is_by_analogy": true}], "energy_above_that_mixture_meV_per_atom": 19}, "structure": {"cell": {"a": 4.169, "c": 17.249}, "sites": [["In", "2g", 0, 0, 0.0803], ["In", "2h", "1/3", "2/3", 0.419], ["Te", "2i", "2/3", "1/3", 0.1647], ["Se", "2g", 0, 0, 0.3504]], "relaxed_in": "r²SCAN+rVV10", "before_relaxation": {"source": "a calculated one, made by putting other elements into a structure from the Materials Project or the Crystallography Open Database and relaxing it with the learned potential PET-OMat", "space_group": "P-6m2", "cell": {"a": 4.251, "c": 18.51}, "sites": [["In", "2g", 0, 0, 0.076], ["In", "2h", "1/3", "2/3", 0.4233], ["Te", "2i", "2/3", "1/3", 0.1546], ["Se", "2g", 0, 0, 0.359]]}}, "notes_on_the_results": {"notes": ["DFT reaches this structure both by itself and after a learned potential has taken the relaxation's first steps. No distortion of lower symmetry was looked for, except any that an order of spins or orbitals brings, so the crystal may be unstable against one.", "With a gap as narrow as this crystal's, r²SCAN+rVV10 can put the wrong valley lowest, as it does in Ge.", "Through its 3 Te, In1 shares corners with 6 In (In–Te–In 96°). Through its 3 Se, In2 shares corners with 6 In (In–Se–In 102°).", "The strongest bonds, judged by their lengths, form layers, and the shortest contact between those is Te–Se at 4.01 Å.", "No moments survive from a start with parallel spins.", "The band gap is direct, at Γ.", "Spin–orbit coupling changes the gap by at most a third, and on average narrows the direct gaps by under a third of the least one, so the bands are taken not to be inverted by it.", "In r²SCAN+rVV10, a gap as narrow as this crystal's is often half the real one, or less."]}, "run_times": {"relaxation_and_ground_state": ["r²SCAN+rVV10 single point, 5 runs (8 atoms): from 5 s (72 k-points, light settings) to 22 s (72 k-points, spin-polarised) on 4 vCPUs, summing to 68 s.", "r²SCAN+rVV10 relaxation, 4 runs (8 atoms): from 20 s (243 k-points, 4 steps) to 33 s (72 k-points, 5 steps) on 4 vCPUs, summing to 1.7 min.", "r²SCAN+rVV10 single point with band energies, 2 runs (8 atoms, 128 k-points): 10 s (bands at 3 k-points) and 43 s (bands at 78 k-points) on 4 vCPUs (Intel Xeon).", "r²SCAN+rVV10+SOC single point with band energies (8 atoms, 72 k-points, bands at 7 k-points): 10 s on 16 vCPUs (AMD EPYC).", "r²SCAN+rVV10+SOC single point with band energies (8 atoms, 72 k-points, with a search for the band edges over many further k-points): 3 s on one H100 GPU.", "Together these used 17 vCPU-minutes and 3 s of an H100."]}}